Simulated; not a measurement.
{"film": "amorphous In–Zn oxide (In:Zn = 1:5)", "defect": "one added O", "series": "Added O atoms in amorphous In–Zn oxide (In:Zn = 1:5), from site to site", "method": "Plane-wave PAW DFT in our DFT code, at the one k-point (¼, ¼, ¼) and at the film's own fixed lattice. r²SCAN found the structures, with the middle of a smooth cutoff at 330 eV in the searches and then at 540 eV. HSE06, DD-PBE0 and HISS are single points at those structures, at 510 eV. DD-PBE0 has 1/ε∞ = 0.253 of exact exchange, by the film's calculated ε∞, and HISS is a double range-separated hybrid. An even number of electrons was relaxed without spin, and then tested for a lower magnetic state in r²SCAN, but in the hybrids only at a peroxide's saddles with a narrow gap. \"HSE06, relaxed\" is no single point, but has each structure converged again in HSE06. At each charge DFT relaxed starting structures about the site. Where a first round of those gave a form of the wanted sort, with an even number of electrons, a learned potential proposed more. The lowest form of that sort was taken, which needn't be the lowest in the cell. Where hops were searched, it then settled, step by step, into any lower minimum that it reaches with its charge kept, either over less than 0.2 eV or, if that minimum is no hop away, by a way no higher than its lowest hop. The film wasn't annealed about it. At −2 the added O is an oxide ion like the rest, and is taken to be the one that is left over when all O are matched to the perfect film's sites by the least movement. At 0 two O are bonded, as a peroxide. The first starts lay within about 3.5 Å of the chosen O, and were followed wherever they relaxed to. The charge −1, which has one hole within 4.2 Å of the added O, was searched from their forms. A single hole counts as trapped if two atoms have at least 0.45 of its spin in r²SCAN, by Hirshfeld's moments. r²SCAN tends to spread a hole, and to distort the film too little about it. It may find none where a hybrid would, and the hybrids' single points may bind one too weakly. That, or a missed form, would make the correlation energy U too low. So a hole was also relaxed in HSE06 directly, with the metals pushed back from one O near the defect, and the spin set there. It began from r²SCAN's lowest minimum, or from the form with no hole, and r²SCAN's starts may include its result. In \"HSE06, relaxed\", levels and comparisons between sites take the lower of the two forms, unless that hole went over 4.2 Å away. Where it's over 0.1 eV the lower, those comparisons leave out the other methods' values that involve this charge, as a film's means always do. They leave out those values in every method where HSE06's hole didn't stay at the defect, and r²SCAN's lies over 0.2 eV above one that spread or went elsewhere. A formation energy has the Fermi level at the same method's conduction edge, counts O from ½O₂ at rest, and has Kumagai and Oba's correction for a charge's images. A level (q/q′) is the Fermi level at which those charges' lowest forms tie. Unless they say otherwise, levels are counted from the same method's conduction edge in the perfect cell, with its atoms at rest, so a positive one is in the band. The valence edge is that cell's highest filled level, and a level under it means that the holes would rather be in the band. Two charges' forms may lie at different places, and what is calculated from both then includes the energy of that move. The edges are from a 2×2×2 mesh through Γ. Electrons that spread over more than a quarter of the atoms are the band's, and give no value. Atoms' charges and spins, lengths and harmonic wavenumbers are r²SCAN's, the last with all but the defect's own atoms held. A free energy adds the ideal gases, those atoms' modes and an O₂'s spin states, less the chosen O's three modes for each O of the film that those atoms include or replace, and no other change in the film's vibrations or edges. To see whether the glass itself had relaxed, each of r²SCAN's forms was undone and relaxed, which can miss a gain. A form one hop away wasn't, and may include one. It's the end of a hop that was recorded, and others may end lower. In, Ga and Zn count as bonded to O, F or N within 2.65, 2.35 and 2.5 Å, and to Cl within 0.35 more. Two anions are bonded within 2.1 Å, or 2.3 with Cl. A metal's count of O leaves out an added O₂. Its bond to O is broken or made if it passes that length by 0.15 Å on both sides. Coordinates are in Å from the middle of the defect's anions, or from the O that has most of a lone hole, as are a form's distances to the chosen site and to other forms. The film's change leaves out any atom that is added or taken out, with its bonds.", "film's_making": "The film is modelled by 6 cubic, periodic and stoichiometric cells of 150 atoms, with no surface and no hydrogen of their own. A learned potential cooled each from a melt, at 30 K/ps from 1,900 to 700 K, at no pressure. Most compositions were cooled more slowly, but those like this one then tend to crystallise. 2 more of this film's cells were dropped for beginning to crystallise. r²SCAN relaxed the cells to zero pressure, though a cube keeps a shear stress of about 1 GPa, and aged them: it put a vacancy (neutral, and +2) or a proton at each O, or a hydride beside each metal atom, relaxed, undid that and relaxed again, and kept any form that was over 0.04 eV lower with no O–O or metal–metal bond. A wider search can still find lower ones. A sputtered or ALD film isn't made so, and its structure may differ.", "known_errors": "At 30 sites of ten such defects in three compositions, r²SCAN's search was repeated with up to twice the starts and other random shakes. Of their 55 forms, 51 kept their energy within 0.05 eV. The other four differed by 0.3 to 0.5 eV (20 to 35% of r²SCAN's mean gap), two each way, so a search can miss a lower form. In cells four times as large, relaxed again in r²SCAN at the lower cutoff and with no new search, 55 formation energies moved by 0.13 eV, and 39 levels by 0.12 (root mean squares; both about 9% of that gap). Those of charged added O, of two holes and of two trapped electrons moved by up to 0.5. At the same structures, 16 r²SCAN levels differed in VASP by 0.04 eV, and 47 formation energies by 0.08 (root mean squares; 3 and 6% of that gap). From each method's conduction edge, 27 two-electron levels of added O, and of N, F or Cl in an O's place, lay on average 0.60 eV higher in r²SCAN than in the RPA with G₀W₀'s edge, and 0.42 higher in HSE06 (20 and 14% of G₀W₀'s gap). DD-PBE0's and HISS's differed from the RPA's by 2 and 4% of it (root mean squares).", "lab_check": "No energy or level of this defect in an amorphous film was compared with a measurement, so those and their trends with composition are unchecked. We found no sound measured energy of a peroxide of In, Ga or Zn. In crystals, the enthalpies of making Li₂O₂, SrO₂ and BaO₂ from their metals' oxides and O₂ were compared with measured ones, at 298 K and with r²SCAN's harmonic modes. HSE06's were too high by 0.29 eV for each added O (a root mean square; 49% of their size), which misses our bar of 0.2 eV, DD-PBE0's by 49%, HISS's by 41% and r²SCAN's by 27%. HSE06's changes between metals were off by 17% of the measured changes, within our bar of 50%. HSE06's gap of amorphous InGaZnO₄ is 21% under measured ones, and DD-PBE0's and HISS's are 8 to 9% over.", "cell": {"atoms": "In12 Zn60 O78", "side_Å": 12.31, "film's_density_g/cm³": 5.92}, "site": "cell 1, site 131, an O that was chosen at random, apart from its cell's others, though its defect then led to a lower form of the cell", "cell's_gap_eV": {"r²SCAN": 0.81, "HSE06": 1.92, "DD-PBE0": 2.64, "HISS": 2.78, "HSE06, relaxed": 1.95}, "calculated_static_permittivity_in_the_correction": 12.1, "charges": [{"charge": "0", "starting_structures": "45", "it_is": "a peroxide ion", "bonds": ["O–O at 1.505 Å"], "its_anions": [{"atom": "O", "its_metals_(and_how_many_O_each_has)": "Zn at 2.05 Å (4 O), In at 2.39 Å (6 O)", "Bader_charge_e": -0.75}, {"atom": "O", "its_metals_(and_how_many_O_each_has)": "Zn at 2.03 Å (4 O), Zn at 2.22 Å (4 O)", "Bader_charge_e": -0.72}], "from_the_chosen_site_Å": 3.26, "film's_change": {"furthest_move": "O by 0.54 Å", "move_over_0.5_Å": "1 O and 1 Zn", "bonds_broken": "1 In–O and 2 Zn–O"}, "atoms_within_3.5_Å_xyz": "O 0.17 -0.04 -0.73; O -0.17 0.04 0.73; Zn 0.17 -1.82 1.45; Zn -1.36 0.73 -1.86; Zn -2.35 0.49 0.81; In 2.14 -1.39 -0.83; In 1.98 1.68 0.84; O 0.28 2.87 0.55; O 2.93 -0.10 0.63; Zn 1.50 0.91 -2.78; O -2.69 -1.33 1.38; O -3.11 0.62 -1.04; Zn -0.48 -1.66 -2.89; O -0.53 -3.31 0.47; O -0.22 0.22 -3.38; O 2.01 -2.55 1.04; O 2.29 2.14 -1.37; Zn -2.27 -2.61 -0.05; In -0.69 2.40 2.44", "its_own_atoms'_wavenumbers_cm⁻¹": [826, 405, 358, 236, 224, 191], "formation_energy_eV": {"r²SCAN": 0.25, "HSE06": 0.43, "DD-PBE0": 0.42, "HISS": 0.32, "HSE06, relaxed": 0.42}, "to_add_for_a_free_energy_eV": {"against": "0.2 bar of O₂"}}, {"charge": "−1", "starting_structures": "8, of which 7 trapped their charge on other atoms", "its_anions": [{"atom": "O", "its_metals_(and_how_many_O_each_has)": "Zn at 1.98 Å (4 O), Zn at 2.07 Å (4 O), In at 2.41 Å (7 O), In at 2.57 Å (6 O)", "Bader_charge_e": -0.99, "spin": 0.53}], "atoms_with_at_least_0.1_of_the_hole's_spin": [{"atom": "O", "its_metals_(and_how_many_O_each_has)": "Zn at 1.98 Å (4 O), Zn at 2.07 Å (4 O), In at 2.41 Å (7 O), In at 2.57 Å (6 O)", "Bader_charge_e": -0.99, "spin": 0.53, "is_the_defect's_own_atom": true}, {"atom": "O", "its_metals_(and_how_many_O_each_has)": "Zn at 2.01 Å (4 O), Zn at 2.11 Å (5 O), In at 2.23 Å (6 O), In at 2.47 Å (7 O)", "Bader_charge_e": -1.12, "spin": 0.32, "from_the_first_Å": 2.22, "is_the_defect's_own_atom": false}], "from_the_chosen_site_Å": 4.37, "film's_change": {"furthest_move": "O by 0.80 Å", "move_over_0.5_Å": "1 O", "bonds_broken": "2 Zn–O", "bonds_made": "2 Zn–O"}, "atoms_within_3.5_Å_xyz": "O 0.00 0.00 0.00; Zn 0.41 -1.91 0.31; Zn -2.03 0.30 -0.29; O 0.80 -0.04 -2.08; In 2.01 1.28 -0.37; In -0.44 2.17 1.32; O 1.58 1.57 1.77; O 0.51 2.74 -0.59; O -0.94 0.58 2.64; O -2.45 -1.52 0.27; Zn 0.91 -0.14 2.77; O 0.15 -1.99 2.18; Zn -0.96 0.54 -2.87; O -2.32 2.12 0.44; Zn -1.74 -1.34 2.29; O 3.28 -0.30 -0.49; In 2.41 -1.57 -1.98", "formation_energy_eV": {"r²SCAN": 0.32, "HSE06": 0.56, "DD-PBE0": 0.24, "HISS": 0.16, "HSE06, relaxed": 0.53}, "of_which_the_images'_correction_in_r²SCAN_eV": 0.12, "the_hole_as_it_relaxed_in_HSE06_directly,_with_that_method's_lengths_and_spins": {"its_anions": [{"atom": "O", "its_metals_(and_how_many_O_each_has)": "Zn at 1.90 Å (4 O), Zn at 2.01 Å (5 O), Zn at 2.01 Å (4 O)", "spin": 0.57}], "atoms_with_at_least_0.1_of_the_hole's_spin": [{"atom": "O", "its_metals_(and_how_many_O_each_has)": "Zn at 1.90 Å (4 O), Zn at 2.01 Å (5 O), Zn at 2.01 Å (4 O)", "spin": 0.57, "is_the_defect's_own_atom": true}, {"atom": "O", "its_metals_(and_how_many_O_each_has)": "Zn at 1.89 Å (4 O), Zn at 1.93 Å (4 O), Zn at 2.00 Å (4 O)", "spin": 0.26, "from_the_first_Å": 2.37, "is_the_defect's_own_atom": false}], "from_the_chosen_site_Å": 6.26, "from_the_other_charges'_forms_Å": {"0": 5.2, "−2": 0.3}, "film's_change": {"furthest_move": "O by 0.99 Å", "move_over_0.5_Å": "2 O and 2 Zn", "bonds_broken": "1 In–O and 3 Zn–O", "bonds_made": "1 Zn–O"}, "formation_energy_eV": {"HSE06, relaxed": 0.75}}}, {"charge": "−2", "starting_structures": "39", "it_is": "an oxide ion", "its_anions": [{"atom": "O", "its_metals_(and_how_many_O_each_has)": "Zn at 1.91 Å (4 O), Zn at 2.05 Å (4 O), Zn at 2.06 Å (5 O), In at 2.23 Å (5 O)", "Bader_charge_e": -1.29}], "from_the_chosen_site_Å": 6.0, "film's_change": {"furthest_move": "O by 1.36 Å", "move_over_0.5_Å": "2 O, 4 Zn and 1 In", "bonds_broken": "2 In–O and 4 Zn–O", "bonds_made": "1 In–O and 2 Zn–O"}, "atoms_within_3.5_Å_xyz": "O 0.00 0.00 0.00; Zn 0.15 1.53 1.14; Zn 1.98 -0.51 -0.08; Zn -0.20 -1.10 -1.73; In -2.12 -0.35 0.57; O 1.49 -1.97 -1.27; O -1.42 -2.31 0.60; O 0.23 0.36 2.75; O -2.30 -0.07 -1.58; Zn 1.03 -1.35 2.45; O -1.81 2.34 0.72; Zn 1.47 1.71 -2.07; O 0.44 0.28 -3.04; O 2.89 0.96 -0.94; O -0.18 2.76 -1.70; O 1.67 2.74 0.83; Zn 0.83 -3.33 -0.11; O 2.88 -1.27 1.52", "its_own_atoms'_wavenumbers_cm⁻¹": [553, 413, 273], "formation_energy_eV": {"r²SCAN": -0.3, "HSE06": -0.37, "DD-PBE0": -1.03, "HISS": -1.31, "HSE06, relaxed": -0.42}, "of_which_the_images'_correction_in_r²SCAN_eV": 0.42, "to_add_for_a_free_energy_eV": {"against": "0.2 bar of O₂"}}], "between_the_charges'_forms_in_r²SCAN_Å": {"0 and −1": 1.2, "0 and −2": 4.9, "−1 and −2": 5.2}, "levels_from_the_conduction_edge_eV": {"(0/−2)": {"r²SCAN": -0.27, "HSE06": -0.4, "DD-PBE0": -0.72, "HISS": -0.81, "HSE06, relaxed": -0.42}, "(0/−1)": {"r²SCAN": 0.07, "HSE06": 0.13, "DD-PBE0": -0.19, "HISS": -0.15, "HSE06, relaxed": 0.11}, "(−1/−2)": {"r²SCAN": -0.62, "HSE06": -0.93, "DD-PBE0": -1.26, "HISS": -1.47, "HSE06, relaxed": -0.95}}, "those_levels_over_the_valence_edge_eV": {"(0/−2)": {"r²SCAN": 0.54, "HSE06": 1.51, "DD-PBE0": 1.91, "HISS": 1.96, "HSE06, relaxed": 1.53}, "(0/−1)": {"r²SCAN": 0.88, "HSE06": 2.04, "DD-PBE0": 2.45, "HISS": 2.62, "HSE06, relaxed": 2.07}, "(−1/−2)": {"r²SCAN": 0.19, "HSE06": 0.98, "DD-PBE0": 1.37, "HISS": 1.31, "HSE06, relaxed": 1.0}}, "correlation_energy_U,_the_second_electron's_level_less_the_first's_eV": {"r²SCAN": -0.69, "HSE06": -1.06, "DD-PBE0": -1.08, "HISS": -1.31, "HSE06, relaxed": -1.06}, "stablest_of_these_charges_at_the_conduction_edge,_before_any_hop": {"r²SCAN": "−2", "HSE06": "−2", "DD-PBE0": "−2", "HISS": "−2", "HSE06, relaxed": "−2"}, "those_methods_agree_on_it": true, "notes": ["Adding this defect and undoing it lowered the cell by 0.32 eV in r²SCAN, so the search began again from the lower cell, in which the chosen O may have moved, and all values are counted from that."], "note_on_the_runs": "A run of rough relaxations has up to four, with the time of all and the steps of the longest.", "run_times": ["rough r²SCAN relaxations of a search, in our DFT code, 66 runs (150 to 151 atoms): 91 to 2,079 s each on 4 vCPUs (AMD EPYC, Intel Xeon).", "relaxations with a learned potential, and not DFT, 4 runs (151 atoms): 4 to 9 s each on one shared H100.", "r²SCAN relaxation and single point, in our DFT code, 4 runs (150 to 151 atoms): 266 to 522 s each on 8 vCPUs (AMD EPYC, Intel Xeon).", "single points in HSE06, DD-PBE0, HISS, with the search for lower states, in our DFT code, 4 runs (150 to 151 atoms): 36 to 132 s each on one H100.", "HSE06 relaxation and single point, in our DFT code, 5 runs (150 to 151 atoms): 20 to 86 s each on one H100.", "r²SCAN force constants by finite differences, in our DFT code, 3 runs (150 to 151 atoms): 259 to 399 s each on 8 vCPUs (AMD EPYC, Intel Xeon).", "the molecule O₂ in each method, in our DFT code (2 atoms): 44 s on one H200.", "rough r²SCAN relaxations of a search, in our DFT code (150 atoms): 7 s on one H200.", "single points in r²SCAN, HSE06, DD-PBE0, HISS, with the search for lower states, in our DFT code (150 atoms): 100 s on one H100.", "single points in HSE06, with the search for lower states, in our DFT code (150 atoms): 34 s on one H100.", "r²SCAN relaxation and single point, in our DFT code (150 atoms): 10 s on one H200."]}